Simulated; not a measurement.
{"formula": "TaMn2", "space_group": "P6_3/mmc", "property": "relaxed structure and ground state", "method": {"name": "PBE", "program": "dft", "in_general": "The crystal is relaxed with density functional theory in a plane-wave PAW code, using PBE, a GGA functional, with spin. DFT starts from a learned potential's guess (PET-MAD or PET-OMat) where that lies near the starting structure, and from the starting structure too where the guess goes far. A few collinear magnetic orders are tried wherever a moment survives, and the relaxation keeps the starting symmetry unless such an order lowers it. All this is at 0 K, for perfectly ordered crystals, without zero-point energy, spin–orbit coupling, a Hubbard U or long-range dispersion forces."}, "structure": {"cell": {"a": 4.808, "c": 7.925}, "sites": [["Ta", "4f", "1/3", "2/3", 0.0642], ["Mn", "2a", 0, 0, 0], ["Mn", "6h", 0.8282, 0.6564, 0.25]], "relaxed_in": "PBE", "starting_structure": "a calculated one from the Materials Project", "before_relaxation": {"space_group": "P6_3/mmc", "cell": {"a": 4.952, "c": 7.869}, "sites": [["Ta", "4f", "1/3", "2/3", 0.0603], ["Mn", "2a", 0, 0, 0], ["Mn", "6h", 0.8301, 0.6602, 0.25]]}}, "values": {"volume_Å3_per_atom": 13.22, "density_g_per_cm3": 12.18, "formation_energy_eV_per_atom": -0.222, "band_gap_eV": 0.0, "magnetic_order": "antiferromagnetic", "net_spin_moment_μB_per_formula_unit": 0.0, "largest_atomic_spin_moment_μB": 0.99}, "notes_on_the_results": {"notes": ["Relaxed TaMn₂: space group P6_3/mmc, 12 atoms in the primitive cell, 13.22 Å³ per atom, 12.18 g/cm³", "Neighbours: Ta has 12 Mn (9 at 2.82 and 3 at 2.83 Å) and 4 Ta (1 at 2.94 and 3 at 2.96 Å). Mn1 has 6 Mn at 2.44 Å and 6 Ta at 2.82 Å [icosahedron]. Mn2 has 6 Mn (2 at 2.33, 2 at 2.44 and 2 at 2.48 Å) and 6 Ta (4 at 2.82 and 2 at 2.83 Å) [icosahedron].", "Formation energy: −0.222 eV per atom, from bcc Ta (space group Im-3m) and α-Mn (space group I-43m, taken as ferrimagnetic, unlike the real metal).", "Magnetism: antiferromagnetic, with no net moment. Spins are opposed in 2/3 of the Mn2–Mn2 pairs at 2.33 Å and in none of the Mn1–Mn2 pairs at 2.44 Å. The moments within atomic spheres, whose radii are about 0.4 of each atom's shortest bond and so grow with it, are Mn1 ±0.99; Mn2 ±0.82 and ±0.70 μB.", "This is the lowest state found from 32 collinear starts. On the structure relaxed from parallel spins, rougher runs with fewer k-points give the states these energies in meV per Mn, by the share of pairs that are opposed: this order (2/3 of Mn2–Mn2 at 2.33 Å, none of Mn1–Mn1 at 3.95 Å, 2/3 of Mn2–Mn2 at 4.16 Å and none at 4.20 Å), −7.9; parallel (0.4 to 0.7 μB on Mn), 0; parallel (0.6 μB on only 5/8 of the Mn), +0.2. With each relaxed and with the full k-points, this state lies 9.7 meV per Mn below parallel spins. The list leaves out further states, from +0.2 up.", "This order strains the crystal by up to 0.3% and shifts atoms by up to 0.02 Å, which is averaged out in the structure above.", "Band gap (PBE): none, so it is a metal. The density of states at the Fermi level, averaged over about 0.1 eV, is 1.09 per eV per atom."]}, "run_times": {"this_calculation": ["PBE single point, 9 runs (12 atoms): from 5 s (320 k-points, light settings) to 18 s (700 k-points, spin-polarised) on 4 vCPUs (AMD EPYC), summing to 92 s.", "PBE single point, 6 runs (24 atoms, spin-polarised): from 16 s to 74 s (both of those: 160 k-points, light settings) on 16 vCPUs (Intel Xeon), summing to 4.1 min.", "PBE relaxation, 5 runs (spin-polarised): from 18 s (12 atoms, 320 k-points, 6 steps) to 43 s (24 atoms, 120 k-points, 7 steps) on 16 vCPUs (Intel Xeon), summing to 2.6 min.", "PBE single point, 14 runs (12 atoms, spin-polarised, light settings): from 33 s to 5.2 min (both of those: 320 k-points) on 4 vCPUs, summing to 28 min.", "PBE single point, 17 runs (spin-polarised, light settings): from 63 s (24 atoms, 160 k-points) to 8.0 min (12 atoms, 320 k-points) on 16 vCPUs, summing to 49 min.", "PBE single point with band energies (24 atoms, 350 k-points, bands at 145 k-points, spin-polarised): 61 s on 16 vCPUs (Intel Xeon).", "Together these used 17 vCPU-hours."]}}